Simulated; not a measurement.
{"formula": "Ca3In2Cl8", "space_group": "C2/m", "property": "Bader charges", "method": {"name": "r²SCAN+rVV10, with Bader's analysis of the density", "program": "our DFT code", "known_error": "In our tests on over 100 crystals, our DFT code's and VASP's mean charges of an element differed by 0.01 e in the median, and by about 0.3 e at most, in perchlorates, where our DFT code's match a calculation with all the electrons."}, "notes": ["A Bader charge is not an oxidation state: in a salt it's usually smaller, and in an alloy it also counts how the atoms share the space.", "Our own script averages the atoms' charges, and gives any maximum of the density on a bond between two like atoms of a non-metal or metalloid to those atoms.", "The remaining notes are on the crystal's structure and ground state.", "The gap of a halide in r²SCAN+rVV10 is typically 25 to 35% too narrow, by our tests."], "values": {"mean_charges_e": {"Ca": 1.59, "In": 0.83, "Cl": -0.8}, "mean_basin_volumes_Å3": {"Ca": 13.1, "In": 32.6, "Cl": 35.1}}, "structure": {"cell": {"a": 15.211, "b": 8.096, "c": 7.003, "beta": 108.58}, "sites": [["Ca", "2a", 0, 0, 0], ["Ca", "4h", 0, 0.2577, 0.5], ["In", "4i", 0.2768, 0, 0.8416], ["Cl", "4i", 0.1, 0, 0.403], ["Cl", "4i", 0.388, 0, 0.5511], ["Cl", "8j", 0.1038, 0.2341, 0.8959]], "relaxed_in": "r²SCAN+rVV10", "starting_structure": "a calculated one from the Alexandria database"}, "ground_state": {"method": "r²SCAN+rVV10", "program": "our DFT code", "energy_above_hull_meV_per_atom": 49, "magnetic_order": "none"}, "notes_on_the_results": {"notes": ["The basins leave out 6% of the cell, where the density is under 0.001 electrons per bohr³."]}, "run_times": {"this_property": ["Our DFT code, r²SCAN+rVV10 single point with Bader charges (13 atoms, 120 k-points): 17 s on 16 vCPUs (Intel Xeon)."]}}